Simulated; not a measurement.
{"formula": "K2UO4", "space_group": "Pbam", "property": "band gap", "method": {"name": "HSE06, without phonons or spin–orbit coupling, but for the values that name the coupling", "program": "dft", "known_error": "In our three tests on gaps that end in an empty f level, HSE06 without spin–orbit coupling lay 0 to 1.1 eV above the measured optical gap."}, "notes": ["The change that spin–orbit coupling makes to the gap is from HSE06 made self-consistent with it.", "Coordinates of k are in the reciprocal axes of the conventional cell."], "structure": {"cell": {"a": 6.406, "b": 10.701, "c": 3.543}, "sites": [["K", "4g", 0.0566, 0.3212, 0], ["U", "2b", 0, 0, 0.5], ["O", "4g", 0.189, 0.0492, 0], ["O", "4h", 0.1242, 0.8377, 0.5]], "relaxed_in": "r²SCAN", "starting_structure": "a guess, made by putting other elements into another crystal's structure, and relaxing or resizing it with learned potentials"}, "values": {"band_gap_eV": 3.99, "gap_type": "indirect", "valence_top_at": "Γ", "conduction_bottom_at": "zone-boundary point k = (0.5, 0.5, 0)", "least_direct_gap_eV": 4.02, "least_direct_gap_at": "Γ", "band_gap_with_spin_orbit_eV": 3.65, "gap_type_with_spin_orbit": "indirect, but nearly direct", "least_direct_gap_with_spin_orbit_eV": 3.67}, "ground_state": {"method": "r²SCAN", "program": "dft", "energy_above_hull_meV_per_atom": 13, "band_gap_eV": 2.27, "band_gap_with_spin_orbit_eV": 1.98, "magnetic_order": "none"}, "notes_on_the_results": {"notes": ["The remaining notes are on the crystal's structure and ground state.", "The crystal lies 13 meV per atom above another structure of this formula, a measured one (COD 1530199) in space group I4/mmm."]}, "run_times": {"this_property": ["HSE06 single point with band energies, 2 runs (14 atoms, bands at 1 k-point): 43 s (20 k-points) and 1.7 min (48 k-points) on 16 vCPUs (Intel Xeon).", "HSE06+SOC single point with band energies (14 atoms, 20 k-points, bands at 1 k-point): 5.0 min on 16 vCPUs (Intel Xeon).", "Together these used 2.0 vCPU-hours."]}}